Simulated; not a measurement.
{"material": "amorphous Hf₅₄Si₂₉La₁₇ oxide", "family": "amorphous high-κ oxides", "design": {"base": "Hf", "second": "La", "second_percent": 17, "third": "Si", "third_percent": 29, "fourth": null, "fourth_percent": 0, "nitrogen": 0}, "nominal_atomic_percent": {"Hf": 18.52, "La": 5.83, "O": 65.69, "Si": 9.95}, "method": "One cell of this glass, which learned potentials quenched from the melt and DFT then relaxed. One cell's values scatter about the glass's. Springs kept the hot anions from pairing. So fast a quench leaves more disorder than a real glass has, and the composition may really crystallise or unmix. VASP then calculated the cells in r²SCAN+rVV10 at one k-point, without spin. A cell counts as relaxed if no force is over 0.15 eV/Å. A learned potential proposes how the ions follow a strain or a field, and directions in which it slides are pinned. That can leave one cell's modulus a fifth too high. The moduli are Voigt's averages, an upper bound. Neighbours are counted within 1.32 times the cation's usual distance to its three nearest anions, and their means are over the cations. The mean bond length averages each kind of bond's median. The formation energy is from the elements' crystals and molecules, whose runs had their own cutoff and k-meshes, with no correction. The electrons' responses are plain r²SCAN's. The spectrum is of independent electrons on a finer mesh, with the empty bands raised by HSE06's shift. Tauc's line is fitted where α is 30,000 to 200,000 per cm, and no gap is given where it ends well below the cells' lowest transitions. The index is at 633 nm, from ε∞ in a finite field, with that spectrum's dispersion.", "check_against_measurements": {"summary": "Against measurements on dense films and bulk glasses of oxides and oxynitrides, this method's mean error, and its root-mean-square error in a change, were: density 1% low and 5% (45 cases); Young's modulus 18% low and 21% (29 cases); index 1% high and 3% (34 cases); dielectric constant κ 3% low and 37% (76 cases); Tauc gap 13% low and 23% (31 cases, and 1 with no value). Over amorphous materials of all sorts, they were 1% high and 2% for 50 bond lengths, and 1% high and 13% for 53 coordination numbers. No formation energy or thermal conductivity was compared.", "properties": {"density": {"bar": "met", "least_change_taken_as_resolved": "12%"}, "Young's modulus": {"bar": "missed, with an error in a change of 21% (23% among films), against a bar of 11% and 64% for predicting no change", "least_change_taken_as_resolved": "26%"}, "refractive index": {"bar": "missed, with an error in a change of 4.1% among films, against a bar of 3.5% and 19% for predicting no change", "least_change_taken_as_resolved": "7%"}, "dielectric constant κ": {"bar": "missed, with an error in a change of 37% (45% among films), against a bar of 15% and 90% for predicting no change", "least_change_taken_as_resolved": "57%"}, "Tauc gap": {"bar": "missed, with an error in a change of 23%, against a bar of 9% and 39% for predicting no change", "least_change_taken_as_resolved": "26%"}, "mean bond length": {"bar": "missed, with an error in a change of 2.7% among films, against a bar of 2% and 22% for predicting no change", "least_change_taken_as_resolved": "4%"}, "mean coordination number": {"bar": "missed, with an error in a change of 13% (15% among films), against a bar of 10% and 69% for predicting no change", "least_change_taken_as_resolved": "17%"}}}, "atoms_in_the_cell": {"Hf": 18, "La": 6, "O": 65, "Si": 10}, "density_g_per_cm3": 7.034, "youngs_modulus_gpa": 120.411, "mean_coordination": 5.853, "mean_bond_length_angstrom": 2.107, "formation_energy_ev_per_atom": -3.534, "static_dielectric_constant": 17.124, "refractive_index": 1.943, "tauc_gap_ev": 5.815, "bulk_modulus_gpa": 97.094, "shear_modulus_gpa": 46.551, "electronic_dielectric_constant": 3.684, "hse06_gap_between_levels_at_gamma_ev": 5.564, "failures": [], "structure_from_the_learned_potential": {"cubic_cell_side_angstrom": 10.85, "positions_angstrom": {"Hf": [[9.708, 8.818, 0.506], [8.093, 6.377, 2.971], [3.072, 5.617, 2.127], [7.845, 4.155, 6.13], [10.141, 1.707, 4.541], [0.524, 1.02, 1.441], [0.605, 8.121, 6.506], [9.607, 9.512, 3.585], [10.734, 10.793, 8.904], [6.681, 10.698, 1.637], [5.38, 5.967, 5.018], [5.492, 9.502, 9.358], [10.808, 5.777, 1.04], [1.942, 2.261, 7.922], [2.551, 4.803, 5.301], [10.096, 5.364, 8.375], [4.649, 4.533, 7.933], [3.425, 0.65, 10.85]], "La": [[6.005, 2.646, 3.143], [7.303, 5.644, 10.482], [2.368, 7.742, 9.655], [2.205, 8.781, 3.034], [7.042, 9.823, 5.631], [6.745, 1.832, 9.595]], "O": [[0.705, 6.608, 7.966], [3.77, 7.311, 1.248], [0.026, 8.979, 2.109], [9.152, 0.02, 5.077], [0.196, 3.496, 8.155], [6.947, 0.743, 7.312], [0.329, 7.421, 10.806], [3.172, 3.001, 9.603], [4.753, 0.531, 9.211], [2.477, 4.012, 3.313], [0.543, 3.816, 5.022], [5.43, 9.178, 2.049], [3.587, 5.552, 9.403], [6.651, 2.638, 5.461], [9.502, 5.393, 6.048], [5.96, 4.207, 9.461], [1.824, 4.97, 0.335], [6.904, 10.465, 10.441], [10.447, 10.725, 0.066], [10.334, 2.913, 1.337], [1.638, 0.915, 9.517], [5.123, 2.615, 7.564], [4.258, 8.353, 8.09], [5.078, 1.166, 1.081], [0.321, 8.935, 4.68], [0.163, 1.267, 7.302], [9.822, 5.034, 10.276], [3.748, 9.492, 10.468], [6.278, 5.256, 6.841], [3.863, 6.165, 6.608], [3.086, 10.265, 4.386], [2.109, 10.594, 1.363], [0.969, 9.297, 8.137], [4.5, 4.202, 5.015], [7.007, 8.834, 7.951], [9.212, 2.548, 6.193], [5.966, 7.764, 10.625], [2.619, 1.391, 6.256], [6.206, 6.619, 2.12], [4.207, 4.388, 0.928], [3.734, 1.833, 3.795], [8.999, 6.919, 1.218], [8.803, 2.833, 3.549], [5.273, 7.998, 5.599], [2.717, 3.978, 7.115], [8.049, 4.45, 1.69], [4.999, 0.591, 5.72], [6.65, 0.531, 3.513], [8.548, 3.826, 8.069], [9.187, 1.445, 8.91], [7.145, 5.185, 4.365], [3.644, 6.34, 3.938], [1.152, 1.664, 3.536], [7.713, 1.934, 1.27], [9.295, 9.177, 9.315], [2.566, 8.33, 6.086], [2.355, 2.222, 1.367], [1.345, 6.497, 2.341], [8.524, 6.733, 8.638], [9.367, 8.487, 6.797], [9.955, 5.549, 3.404], [8.334, 9.515, 1.804], [1.002, 6.261, 5.262], [9.996, 0.553, 2.806], [8.202, 8.043, 4.062]], "Si": [[3.976, 7.844, 6.6], [5.901, 1.677, 6.542], [8.526, 8.3, 8.161], [8.811, 2.993, 1.885], [3.2, 4.363, 10.486], [5.345, 7.771, 1.29], [9.756, 2.462, 7.76], [2.452, 2.433, 2.966], [3.492, 0.746, 5.077], [10.63, 5.244, 4.861]]}}, "structure_relaxed_by_dft": {"cubic_cell_side_angstrom": 10.821, "positions_angstrom": {"Hf": [[9.663, 8.787, 0.5], [8.075, 6.387, 2.984], [3.037, 5.587, 2.11], [7.809, 4.158, 6.092], [10.121, 1.71, 4.54], [0.515, 1.031, 1.42], [0.617, 8.122, 6.484], [9.594, 9.503, 3.571], [10.705, 10.77, 8.881], [6.659, 10.685, 1.649], [5.375, 6.0, 4.899], [5.484, 9.439, 9.372], [10.746, 5.716, 1.04], [1.944, 2.26, 7.883], [2.557, 4.811, 5.266], [10.074, 5.355, 8.323], [4.658, 4.532, 7.886], [3.417, 0.649, 10.81]], "La": [[5.985, 2.684, 3.133], [7.305, 5.604, 10.427], [2.337, 7.692, 9.637], [2.201, 8.739, 3.014], [7.035, 9.801, 5.62], [6.745, 1.815, 9.572]], "O": [[0.721, 6.589, 7.926], [3.733, 7.298, 1.259], [0.024, 8.955, 2.088], [9.139, 0.025, 5.07], [0.207, 3.498, 8.116], [6.958, 0.768, 7.3], [0.29, 7.38, 10.767], [3.163, 2.97, 9.57], [4.755, 0.496, 9.184], [2.466, 3.988, 3.298], [0.55, 3.81, 5.008], [5.392, 9.178, 2.073], [3.578, 5.528, 9.362], [6.615, 2.639, 5.448], [9.486, 5.393, 6.051], [5.945, 4.177, 9.424], [1.814, 4.942, 0.322], [6.903, 10.404, 10.432], [10.415, 10.686, 0.065], [10.315, 2.961, 1.344], [1.631, 0.923, 9.495], [5.072, 2.601, 7.536], [4.29, 8.247, 8.11], [5.077, 1.174, 1.07], [0.349, 8.932, 4.658], [0.156, 1.267, 7.265], [9.777, 5.008, 10.228], [3.728, 9.452, 10.451], [6.256, 5.264, 6.784], [3.869, 6.134, 6.537], [3.112, 10.198, 4.368], [2.096, 10.573, 1.354], [0.973, 9.272, 8.136], [4.518, 4.225, 4.883], [6.98, 8.819, 7.935], [9.183, 2.561, 6.167], [5.977, 7.698, 10.69], [2.594, 1.355, 6.226], [6.087, 6.62, 2.334], [4.204, 4.37, 0.925], [3.73, 1.814, 3.793], [8.933, 6.889, 1.206], [8.774, 2.833, 3.549], [5.272, 7.994, 5.583], [2.743, 3.956, 7.064], [7.997, 4.446, 1.689], [4.993, 0.565, 5.728], [6.652, 0.552, 3.518], [8.514, 3.817, 8.049], [9.172, 1.457, 8.904], [7.155, 5.15, 4.341], [3.564, 6.357, 3.919], [1.151, 1.647, 3.52], [7.712, 1.92, 1.255], [9.263, 9.157, 9.284], [2.577, 8.325, 6.125], [2.361, 2.216, 1.349], [1.305, 6.458, 2.315], [8.495, 6.712, 8.594], [9.348, 8.477, 6.767], [9.914, 5.538, 3.402], [8.298, 9.472, 1.824], [1.005, 6.267, 5.242], [9.96, 0.571, 2.784], [8.192, 8.039, 4.083]], "Si": [[3.991, 7.806, 6.598], [5.883, 1.673, 6.532], [8.5, 8.281, 8.127], [8.782, 2.999, 1.89], [3.197, 4.334, 10.447], [5.309, 7.743, 1.367], [9.721, 2.469, 7.736], [2.453, 2.409, 2.954], [3.494, 0.713, 5.063], [10.607, 5.242, 4.854]]}}, "run_times": ["melt and quench on the learned potential PET-MAD-S 1.6 (with VASP's single points, to correct its pressure), 6 runs (99 to 102 atoms): 6,871 to 7,518 s each on 4 vCPUs (AMD EPYC).", "r²SCAN+rVV10 relaxation in VASP, 6 runs (99 to 102 atoms): 841 to 6,622 s each on 16 vCPUs (AMD EPYC, Intel Xeon).", "r²SCAN response to a field in VASP, 4 runs (99 to 102 atoms): 2,326 to 4,687 s each on 16 vCPUs (AMD EPYC).", "a step, with no result: 6,052 s on 16 vCPUs (AMD EPYC).", "r²SCAN+rVV10 force constants in VASP, 4 runs (99 to 102 atoms): 972 to 1,205 s each on 16 vCPUs (AMD EPYC, Intel Xeon).", "r²SCAN+rVV10 elastic constants in VASP, 6 runs (99 to 102 atoms): 1,638 to 4,924 s each on 16 vCPUs (AMD EPYC).", "HSE06 levels in VASP, 4 runs (99 to 102 atoms): 317 to 794 s each on 16 vCPUs (AMD EPYC, Intel Xeon).", "r²SCAN optical spectrum in VASP, 4 runs (99 to 102 atoms): 890 to 2,234 s each on 16 vCPUs (AMD EPYC)."]}